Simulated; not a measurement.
{"formula": "Fe3AlSi2", "space_group": "P4/mmm", "property": "phonon spectrum", "method": {"name": "harmonic phonons by finite displacements in r²SCAN", "program": "The DFT code for the forces and phonopy 4.13 for the interpolation, with our own scripts for the force constants and sums", "known_error": "In our tests on crystals that r²SCAN makes metals without moments, the entropy at 298 K was typically 2% from the measured one and at worst 13% too low (13 crystals), the highest optical frequency at Γ, without any longitudinal shift, typically 4% and at worst 14% (14), and the zone's boundary wasn't tested."}, "notes": ["The force constants are from frozen waves at 12 distinct wavevectors, on a superlattice that is at least 11 Å across.", "The electrons are smeared by 0.15 eV, which weakens any anomaly that comes from the Fermi surface.", "The sums over the modes are given whether or not the crystal survives to each temperature, and leave out anharmonicity, thermal expansion and the electrons' part.", "The k-points can move a metal's low modes far: in our tests a denser mesh raised one by half in one metal, and made a large imaginary one real in another.", "An instability that the Fermi surface causes between the calculated wavevectors could be missed, as could a weak one to a uniform strain.", "The Debye temperature is that of a Debye spectrum with the same mean frequency, and can lie far from the usual one, which rests on the sound waves.", "The dispersion's lines are in the reciprocal axes of the conventional cell, and run from Γ up to the wave that doubles the primitive cell. A point with * is interpolated, which is least sure for the lowest branches, and can make a real mode imaginary.", "The remaining notes are on the crystal's structure and ground state.", "r²SCAN puts the magnetic metals Cr, Fe and Co too low in energy beside many of their compounds, so one that has been made can seem unstable, most of all where that element is among its competing phases."], "structure": {"cell": {"a": 2.758, "c": 8.311}, "sites": [["Fe", "1a", 0, 0, 0], ["Fe", "2g", 0, 0, 0.32], ["Al", "1d", 0.5, 0.5, 0.5], ["Si", "2h", 0.5, 0.5, 0.1671]], "relaxed_in": "r²SCAN", "starting_structure": "a calculated one from the Open Quantum Materials Database"}, "values": {"has_imaginary_modes": false, "highest_frequency_cm-1": 447, "optical_frequencies_at_gamma_cm-1": [154, 154, 176, 176, 262, 312, 318, 318, 352, 352, 364, 365, 365, 404, 447], "frequencies_at_zone_boundary_cm-1": {"Z": [93, 93, 95, 95, 143, 174, 196, 196, 318, 318, 343, 352, 352, 364, 364, 376, 385, 444], "X": [178, 207, 229, 236, 242, 244, 259, 261, 303, 303, 318, 319, 327, 391, 416, 417, 422, 432], "R": [178, 202, 214, 242, 253, 254, 262, 268, 289, 299, 309, 316, 353, 378, 420, 422, 423, 430], "M": [218, 218, 245, 260, 260, 262, 262, 281, 299, 312, 352, 363, 390, 390, 402, 402, 429, 429], "A": [232, 232, 234, 234, 244, 275, 275, 295, 304, 318, 322, 373, 385, 385, 407, 407, 426, 426]}, "dispersion_cm-1": {"(ζ, 0, 0)": {"ζ = 0": [0, 0, 0, 154, 154, 176, 176, 262, 312, 318, 318, 352, 352, 364, 365, 365, 404, 447], "ζ = 1/8*": [72, 72, 123, 161, 180, 185, 189, 256, 312, 316, 342, 347, 352, 360, 373, 380, 402, 433], "ζ = 1/4": [132, 137, 185, 192, 204, 210, 230, 278, 311, 316, 334, 341, 347, 378, 388, 397, 406, 415], "ζ = 3/8*": [168, 187, 200, 218, 221, 242, 274, 293, 301, 306, 316, 327, 330, 384, 403, 412, 417, 429], "ζ = 1/2": [178, 207, 229, 236, 242, 244, 259, 261, 303, 303, 318, 319, 327, 391, 416, 417, 422, 432]}, "(ζ, ζ, 0)": {"ζ = 0": [0, 0, 0, 154, 154, 176, 176, 262, 312, 318, 318, 352, 352, 364, 365, 365, 404, 447], "ζ = 1/8*": [99, 108, 161, 178, 191, 196, 199, 259, 313, 330, 343, 345, 358, 371, 372, 379, 399, 421], "ζ = 1/4": [178, 180, 210, 222, 233, 245, 279, 289, 304, 327, 355, 369, 376, 383, 383, 389, 392, 394], "ζ = 3/8*": [211, 230, 249, 252, 254, 268, 269, 279, 294, 306, 359, 374, 380, 388, 394, 400, 411, 419], "ζ = 1/2": [218, 218, 245, 260, 260, 262, 262, 281, 299, 312, 352, 363, 390, 390, 402, 402, 429, 429]}, "(0, 0, ζ)": {"ζ = 0": [0, 0, 0, 154, 154, 176, 176, 262, 312, 318, 318, 352, 352, 364, 365, 365, 404, 447], "ζ = 1/8*": [25, 25, 40, 146, 146, 181, 181, 251, 318, 318, 319, 352, 352, 365, 365, 365, 402, 446], "ζ = 1/4*": [49, 49, 80, 132, 132, 189, 189, 227, 318, 318, 330, 352, 352, 364, 364, 369, 397, 446], "ζ = 3/8*": [72, 72, 114, 114, 117, 194, 194, 197, 318, 318, 340, 352, 352, 364, 364, 373, 390, 445], "ζ = 1/2": [93, 93, 95, 95, 143, 174, 196, 196, 318, 318, 343, 352, 352, 364, 364, 376, 385, 444]}}, "density_of_states": {"bin_width_cm-1": 25, "percent_of_modes": [0, 0, 0, 0, 1, 2, 3, 5, 9, 10, 10, 7, 7, 8, 10, 12, 13, 1]}, "mean_frequency_cm-1": 303, "mean_frequency_by_element_cm-1": {"Fe": 265, "Al": 348, "Si": 336}, "debye_temperature_of_the_mean_frequency_K": 580, "widest_gap_cm-1": 0, "zero_point_energy_meV_per_atom": 56.3, "vibrational_free_energy_meV_per_atom": {"50 K": 56, "100 K": 56, "200 K": 48, "298 K": 33, "600 K": -53, "1000 K": -225}, "vibrational_entropy_J_per_K_mol_atoms": {"50 K": 0.3, "100 K": 2.8, "200 K": 11.3, "298 K": 18.9, "600 K": 34.7, "1000 K": 47.0}, "isochoric_heat_capacity_J_per_K_mol_atoms": {"50 K": 1.2, "100 K": 7.2, "200 K": 17.0, "298 K": 20.8, "600 K": 23.8, "1000 K": 24.5}, "isochoric_specific_heat_at_298_K_J_per_g_K": 0.497, "mean_on_site_force_constant_N_per_m": {"Fe": 251, "Al": 200, "Si": 195}, "rms_displacement_along_one_axis_at_298_K_Å": {"Fe": 0.053, "Al": 0.058, "Si": 0.059}, "rms_displacement_along_one_axis_at_0_K_Å": {"Fe": 0.036, "Al": 0.044, "Si": 0.044}, "rms_displacement_by_axis_at_298_K_Å": {"Fe": {"c": 0.053, "perpendicular to c": 0.053}, "Al": {"c": 0.059, "perpendicular to c": 0.058}, "Si": {"c": 0.06, "perpendicular to c": 0.059}}}, "ground_state": {"method": "r²SCAN", "program": "dft", "energy_above_hull_meV_per_atom": 18, "magnetic_order": "none"}, "notes_on_the_results": {"notes": ["The zone's boundary is listed only where a wave doubles the cell. The softest mode there has 68% of its kinetic energy on Fe, 19% on Al and 14% on Si, and moves the atoms mostly perpendicular to c.", "The spectrum has no gap wider than 6 cm⁻¹."]}, "run_times": {"this_property": ["r²SCAN single point (6 atoms, 2,048 k-points): 26 s on 4 vCPUs (Intel Xeon).", "r²SCAN single point, 40 runs: from 14 s (6 atoms, 2,048 k-points) to 4.1 min (24 atoms, 512 k-points) on 16 vCPUs, summing to 66 min.", "phonopy, phonon spectrum and thermal properties from given force constants (6 atoms): 2 s on 4 vCPUs (AMD EPYC).", "phonopy, phonon density of states from given force constants (6 atoms): 3 s on 4 vCPUs (AMD EPYC).", "phonopy, phonon dispersion from given force constants (6 atoms): 2 s on 4 vCPUs (AMD EPYC).", "Together these used 18 vCPU-hours."]}}